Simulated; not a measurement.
{"formula": "CsBi3Se5", "space_group": "Pnma", "property": "the gap, split-off energies, and Rashba and valley splittings of an insulator", "method": {"name": "a study of the band edges with spin–orbit coupling, starting from the crystal as relaxed in r²SCAN+rVV10", "program": "dft", "settings": {"functional": "r2SCAN"}, "run_in": "r²SCAN with spin–orbit coupling", "as_run": ["The DFT code calculated the crystal again in r²SCAN with spin–orbit coupling, self-consistently and with no atom moved."], "in_general": "The DFT code finds the band edges self-consistently with spin–orbit coupling, on the ground state's structure. A Rashba or other linear coefficient is half the slope at which the spins' branches part, from where time reversal joins them. In r²SCAN, split-off energies lie typically 5% under the measurements in Carrier and Wei (arXiv:cond-mat/0403409). One giant Rashba splitting matches Sakano's photoemission (arXiv:1205.3005). The gaps are too narrow. The DFT code gives the levels and spins. Our own scripts take their differences and slopes, and take the crystal field out of a split-off energy by Hopfield's model."}, "notes": ["The DFT code calculated the crystal again in r²SCAN with spin–orbit coupling, self-consistently and with no atom moved.", "The crystal has an inversion, which with time reversal keeps every level twofold, so no band's spins are split."], "values": {"band_gap_with_spin–orbit_coupling_in_r²SCAN_in_eV": 0.72, "split-off_energy_of_the_valence_edge_in_r²SCAN_in_eV": null, "spin_splitting_at_the_valence_edge_in_r²SCAN_in_meV": 0, "linear_coefficient_of_the_valence_edge's_spin_splitting_in_r²SCAN_in_eV_Å": 0, "share_of_Rashba's_pattern_in_the_valence_edge's_spins_in_r²SCAN_in_%": 0, "share_of_the_valence_edge's_spins_on_one_axis_in_r²SCAN_in_%": null, "overall_share_of_the_valence_edge's_spins_on_one_axis_in_r²SCAN_in_%": null, "split-off_energy_of_the_conduction_edge_in_r²SCAN_in_eV": null, "spin_splitting_at_the_conduction_edge_in_r²SCAN_in_meV": 0, "linear_coefficient_of_the_conduction_edge's_spin_splitting_in_r²SCAN_in_eV_Å": 0, "share_of_Rashba's_pattern_in_the_conduction_edge's_spins_in_r²SCAN_in_%": 0, "share_of_the_conduction_edge's_spins_on_one_axis_in_r²SCAN_in_%": null, "overall_share_of_the_conduction_edge's_spins_on_one_axis_in_r²SCAN_in_%": null, "valley_splitting_of_the_valence_edge_in_r²SCAN_in_meV": 0}, "structure": {"cell": {"a": 22.584, "b": 4.148, "c": 12.421}, "sites": [["Cs", "4c", 0.2124, 0.25, 0.0108], ["Bi", "4c", 0.0252, 0.25, 0.1369], ["Bi", "4c", 0.1237, 0.25, 0.6968], ["Bi", "4c", 0.4254, 0.25, 0.9078], ["Se", "4c", 0.0623, 0.25, 0.9151], ["Se", "4c", 0.1558, 0.25, 0.4733], ["Se", "4c", 0.3004, 0.25, 0.2541], ["Se", "4c", 0.387, 0.25, 0.695], ["Se", "4c", 0.4805, 0.25, 0.1392]], "relaxed_in": "r²SCAN+rVV10", "starting_structure": "a measured one from the Crystallography Open Database"}, "notes_on_the_results": {"notes": ["Band gap with the coupling: 0.72 eV, indirect, from a point near k = (0, 0.17, 0.25) to the zone-boundary point k = (0.5, 0, 0.5), against 1.27 eV without it. At the conduction edge's k-point the direct gap is only 100 meV wider. Here k is in the reciprocal axes of the conventional cell.", "Without the coupling, neither edge is a threefold level that lies clear of the other bands, so no split-off energy is given."]}, "run_times": {"this_calculation": ["r²SCAN single point (36 atoms, 10 k-points): 27 s on 4 vCPUs (AMD EPYC).", "r²SCAN single point (36 atoms, 42 k-points): 28 s on 16 vCPUs (AMD EPYC).", "r²SCAN single point with band energies, 6 runs (36 atoms, 10 k-points): from 14 s (bands at 6 k-points) to 98 s (bands at 50 k-points) on 16 vCPUs, summing to 5.2 min.", "r²SCAN+SOC single point with band energies (36 atoms, 10 k-points, with a search for the band edges over many further k-points): 88 s on 16 vCPUs (AMD EPYC).", "Together these used 1.9 vCPU-hours."]}}